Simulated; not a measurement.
{"formula": "Co2FeGe", "space_group": "Fm-3m", "property": "relaxed structure and ground state", "method": {"name": "MS2", "program": "VASP 6.6.1", "in_general": "The crystal is relaxed with density functional theory in VASP, a plane-wave PAW code, using MS2, a meta-GGA functional, with spin. DFT starts from a learned potential's guess (PET-MAD or PET-OMat) where that lies near the starting structure, and from the starting structure too where the guess goes far. A few collinear magnetic orders are tried wherever a moment survives, and the relaxation keeps the starting symmetry unless such an order lowers it. All this is at 0 K, for perfectly ordered crystals, without zero-point energy, spin–orbit coupling, a Hubbard U or long-range dispersion forces. VASP gives the energies, forces and stresses, and our own optimiser moves the atoms and the cell, with the stress corrected for the finite cutoff. In our tests, runs on one structure settled in states up to 0.17 eV per atom apart, and volumes were up to 8% too small.", "caveats": ["In our tests on magnetic metals, MS2's runs in VASP on one structure settled in states up to 0.17 eV per atom apart."]}, "values": {"volume_Å3_per_atom": 11.5, "density_g_per_cm3": 8.89, "formation_energy_eV_per_atom": -0.26, "band_gap_eV": 0.0, "magnetic_order": "ferromagnetic", "net_spin_moment_μB_per_formula_unit": 5.97, "largest_atomic_spin_moment_μB": 3.01}, "structure": {"cell": {"a": 5.688}, "sites": [["Co", "8c", 0.25, 0.25, 0.25], ["Fe", "4a", 0, 0, 0], ["Ge", "4b", 0.5, 0.5, 0.5]], "relaxed_in": "MS2", "starting_structure": "a calculated one from the Materials Project", "before_relaxation": {"space_group": "Fm-3m", "cell": {"a": 5.703}, "sites": [["Co", "8c", 0.25, 0.25, 0.25], ["Fe", "4a", 0, 0, 0], ["Ge", "4b", 0.5, 0.5, 0.5]]}}, "notes_on_the_results": {"notes": ["Relaxed Co₂FeGe: space group Fm-3m, 4 atoms in the primitive cell, 11.50 Å³ per atom, 8.89 g/cm³", "Neighbours: Co has 4 Fe at 2.46 Å, 4 Ge at 2.46 Å and 6 Co at 2.84 Å. Fe has 8 Co at 2.46 Å and 6 Ge at 2.84 Å. Ge has 8 Co at 2.46 Å and 6 Fe at 2.84 Å.", "Formation energy: −0.260 eV per atom, from ferromagnetic fcc Co (space group Fm-3m, not its usual form), ferromagnetic bcc Fe (space group Im-3m) and Ge (space group Fd-3m).", "Magnetism: ferromagnetic, with a net moment of 5.97 μB per formula unit (μ₀M = 1.514 T). The moments within atomic spheres, whose radii are about 0.4 of each atom's shortest bond and so grow with it, are Co 1.50, Fe 3.01 μB.", "This is the lowest state found from nine collinear starts. On the structure relaxed from parallel spins, rougher runs with fewer k-points give the states these energies in meV per Co or Fe atom, by the share of pairs that are opposed: parallel, 0; 1/4 of Co–Fe at 2.46 Å and 1/3 of Co–Co at 2.84 Å, +123; 1/4 of Co–Fe at 2.46 Å and half of Co–Co at 2.84 Å, +144. With each relaxed and with the full k-points, the best other state of short period lies 141 meV per Co or Fe atom higher. An order that turns over less often, as with two layers up and two down, or unevenly, as with one spin in four, lies closer to parallel spins, at +123 meV per Co or Fe atom in the rougher runs, but isn't counted as the best other state. The list leaves out further states, from +211 up.", "Band gap (MS2): none, so it is a metal. The density of states at the Fermi level, averaged over about 0.1 eV, is 0.24 per eV per atom. Its spin polarisation is 34%, in favour of the majority spin. It is a half-metal: the minority spin has a gap of 1.07 eV, with the Fermi level 0.98 eV above the gap's lower edge. But the average reaches an edge of that gap, so the polarisation isn't a half-metal's 100% in the other spin, and the crystal may only be near one."]}, "run_times": {"this_calculation": ["VASP, MS2 single point, 9 runs (light settings): from 98 s (4 atoms, 5×5×5 k-mesh, spin-polarised) to 13 min (8 atoms, 256 k-points, spin-polarised) on 4 vCPUs (AMD EPYC), summing to 57 min.", "VASP, MS2 single point, 2 runs (spin-polarised): 8.1 min (8 atoms, 500 k-points) and 15 min (16 atoms, 128 k-points, light settings) on 16 vCPUs (Intel Xeon).", "The learned potential PET-OMat, finite-difference Hessian to precondition DFT's relaxation, 4 runs: from 7 s to 9 s (both of those: 4 atoms) on 4 vCPUs (Intel Xeon), summing to 30 s.", "VASP, MS2 relaxation, 4 runs (spin-polarised): from 3.3 min (4 atoms, 432 k-points, 3 steps) to 24 min (8 atoms, 216 k-points, 6 steps) on 16 vCPUs (AMD EPYC), summing to 61 min.", "VASP, MS2 single point with band energies (4 atoms, 13×13×13 k-mesh, bands at 155 k-points, spin-polarised): 8.2 min on 16 vCPUs (Intel Xeon).", "Together these used 28 vCPU-hours."]}}